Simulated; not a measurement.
{"formula": "ScRhGe", "space_group": "P-62m", "property": "relaxed structure and formation energy", "method": {"name": "r²SCAN", "program": "dft", "known_error": "On alloys and other crystals with few anions or none in our tests, it missed measured formation enthalpies by 0.05 eV per atom and volumes by 1.5% on average."}, "notes": ["A learned potential took the relaxation's first steps, and DFT finished it. No distortion of lower symmetry was looked for, except any that an order of spins or orbitals brings, so the crystal may be unstable against one.", "The hull is built from a list of measured and predicted phases of these elements, in the same method. Most of those were relaxed by a learned potential and then loosely by DFT, which in a few left the potential's cell as it was.", "In our tests the cohesive energies of 22 transition metals missed by 0.4 eV per atom on average, and a compound carries its elements' errors in proportion.", "The states at the Fermi level are averaged over about 0.1 eV.", "A label such as Ge1 counts that element's sites, in the structure's order.", "The formation energy is relative to hcp Sc (ferromagnetic in r²SCAN, unlike the real metal; the moments lower it by about 40 meV per atom), fcc Rh and diamond Ge."], "values": {"formation_energy_eV_per_atom": -1.056, "energy_above_hull_meV_per_atom": 0, "cohesive_energy_eV_per_atom": 5.5, "band_gap_eV": 0.0, "states_at_fermi_level_per_eV_per_atom": 0.34, "unenhanced_sommerfeld_coefficient_mJ_per_K2_per_mol_of_atoms": 0.79, "density_g_per_cm3": 7.44, "volume_Å3_per_atom": 16.39, "magnetic_order": "none", "dimensions_of_bonding": 3, "is_polar": false, "nearest_neighbours_Å": {"Rh–Ge": 2.51, "Sc–Ge": 2.77}, "neighbours": {"Sc": "5 Ge (4 at 2.77 and 1 at 2.79 Å), 6 Rh (2 at 2.96 and 4 at 3.09 Å) and 4 Sc at 3.46 Å", "Rh": "4 Ge (2 at 2.51 and 2 at 2.57 Å), 2 Rh at 2.81 Å and 6 Sc (2 at 2.96 and 4 at 3.09 Å)", "Ge1": "6 Rh at 2.51 Å and 3 Sc at 2.79 Å", "Ge2": "3 Rh at 2.57 Å and 6 Sc at 2.77 Å"}, "shortest_distances_of_other_pairs_Å": {"Ge–Ge": 3.83}, "lowest_mixture_of_other_formulas": [{"formula": "Sc3Rh2Ge3", "space_group": "Cmcm", "share_of_atoms": 0.533, "formation_energy_eV_per_atom": -0.985, "structure_is_by_analogy": true}, {"formula": "Sc4Rh7Ge6", "space_group": "Im-3m", "share_of_atoms": 0.378, "formation_energy_eV_per_atom": -0.982, "structure_is_from": "the Materials Project"}, {"formula": "ScRh", "space_group": "Pm-3m", "share_of_atoms": 0.089, "formation_energy_eV_per_atom": -1.075, "structure_is_from": "the Materials Project"}], "energy_above_that_mixture_meV_per_atom": -64}, "structure": {"cell": {"a": 6.669, "c": 3.831}, "sites": [["Sc", "3f", 0.4189, 0, 0], ["Rh", "3g", 0.7564, 0, 0.5], ["Ge", "1a", 0, 0, 0], ["Ge", "2d", "1/3", "2/3", 0.5]], "relaxed_in": "r²SCAN", "before_relaxation": {"source": "a calculated one from the Materials Project", "space_group": "P-62m", "cell": {"a": 6.671, "c": 3.843}, "sites": [["Sc", "3f", 0.4196, 0, 0], ["Rh", "3g", 0.756, 0, 0.5], ["Ge", "1a", 0, 0, 0], ["Ge", "2d", "1/3", "2/3", 0.5]]}}, "notes_on_the_results": {"notes": ["Another structure of this formula, one from the Materials Project in space group Pnma, lies 3 meV per atom above the crystal, which counts as a tie, and has nearly the same volume.", "The relaxed crystal is itself among the listed phases, one from the Materials Project, and the Materials Project or the COD lists a sample in its space group.", "No lower state came from starting with parallel spins."]}, "run_times": {"relaxation_and_ground_state": ["r²SCAN single point, 5 runs (9 atoms): from 7 s (243 k-points, light settings) to 37 s (243 k-points, spin-polarised, light settings) on 4 vCPUs (AMD EPYC), summing to 1.8 min.", "r²SCAN relaxation (9 atoms, 360 k-points, 6 steps): 55 s on 4 vCPUs (AMD EPYC).", "r²SCAN single point with band energies (9 atoms, 360 k-points, bands at 144 k-points): 38 s on 4 vCPUs (AMD EPYC).", "Together these used 13 vCPU-minutes."]}}